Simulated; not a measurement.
{"formula": "Zn(N3)2", "space_group": "P2_1/c", "property": "band gap", "method": {"name": "HSE06, without phonons or spin–orbit coupling, but for the values that name the coupling", "program": "dft"}, "notes": ["HSE06's band edges were sought on its k-mesh, at points where the ground state's bands lie at or near their edges, and where its own levels pointed to a narrower gap. So a place that symmetry doesn't fix is usually taken from those bands, and is only rough.", "Coordinates of k are in the reciprocal axes of the conventional cell.", "The remaining notes are on the crystal's structure and ground state.", "r²SCAN makes azides too stable beside N₂. So an azide can seem stable though the real one would release energy by giving off N₂."], "structure": {"cell": {"a": 3.434, "b": 16.054, "c": 7.274, "beta": 111.31}, "sites": [["Zn", "4e", 0.0559, 0.0847, 0.1026], ["N", "4e", 0.1604, 0.5378, 0.6741], ["N", "4e", 0.1965, 0.74, 0.6392], ["N", "4e", 0.2962, 0.7016, 0.2325], ["N", "4e", 0.3633, 0.0961, 0.5355], ["N", "4e", 0.3938, 0.6386, 0.3318], ["N", "4e", 0.4065, 0.5677, 0.8234]], "relaxed_in": "r²SCAN+rVV10", "starting_structure": "a calculated one from the Materials Project"}, "values": {"band_gap_eV": 4.91, "gap_type": "indirect", "valence_top_at": "near k = (0, 0, 0.4)", "conduction_bottom_at": "zone-boundary point k = (0.5, 0, 0)", "least_direct_gap_eV": 5.29, "least_direct_gap_at": "near k = (0.47, 0.17, −0.64)", "band_gap_with_spin_orbit_eV": 4.91}, "ground_state": {"method": "r²SCAN+rVV10", "program": "dft", "energy_above_hull_meV_per_atom": 405, "band_gap_eV": 3.85, "magnetic_order": "none"}, "notes_on_the_results": {"notes": ["Spin–orbit coupling doesn't change the gap in r²SCAN on this structure, and so is taken not to change HSE06's."], "on_the_method": {"known_error": "In our tests on crystals other than halides to which it gave 4 to 6 eV, HSE06 missed 14 measured band gaps by 0.4 eV on average, nearly always too narrow, and 28 edges of absorption by as much, either way."}}, "run_times": {"this_property": ["HSE06 single point with band energies (28 atoms, 18 k-points, bands at 5 k-points): 2.0 min on 16 vCPUs (AMD EPYC).", "r²SCAN single point (28 atoms, 28 k-points): 25 s on 4 vCPUs (Intel Xeon).", "r²SCAN single point (28 atoms, 120 k-points): 17 s on 16 vCPUs (AMD EPYC).", "r²SCAN single point with band energies, 2 runs (28 atoms, 28 k-points): 12 s (bands at 36 k-points) and 24 s (bands at 75 k-points) on 16 vCPUs.", "r²SCAN single point with band energies (28 atoms, 28 k-points, bands at 10 k-points): 16 s on 4 vCPUs (AMD EPYC).", "r²SCAN+SOC single point with band energies (28 atoms, 28 k-points, with a search for the band edges): 13 min on 16 vCPUs (AMD EPYC).", "Together these used 4.2 vCPU-hours.", "Of these, the runs added for a study of the band edges with spin–orbit coupling used 3.7 vCPU-hours."]}}